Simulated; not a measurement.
{"formula": "CaNbRu2", "space_group": "P4/mmm", "property": "orbital make-up of the electronic states", "method": {"name": "r²SCAN, with Löwdin's projections of the states", "program": "our DFT code", "known_error": "In our tests on 61 crystals, our DFT code and VASP agreed within 0.05 eV on a centre and 1 point on a share nine times in ten, but another choice of orbitals often changes a share by 10 to 60% of itself, and typically moves a centre by 0.1 eV, or by 0.3 for an early metal's d and 0.7 for a metal's p."}, "notes": ["Our DFT code projects the states on free atoms' orbitals, made orthogonal by Löwdin's method, and our own script averages over energy, so counts and shares are approximate.", "A shell's centre is the mean energy of the middle 80% of its filled states, over all its element's atoms, and its marks are the means around their 10% and 90% points. Its count includes its share of the bonds, so a formally empty shell has one too.", "Energies are from the Fermi level, and states are counted down to −12 eV, or −17 for Nb 4d. A shell may have gaps between its marks, so its centre is a mean and needn't be a level. Weight in a distant band can pull a mark far out, and the centre too.", "Densities of states are of both spins, and are converged to about 5%, except beside narrow peaks and in dips. Those at the Fermi level are averaged over about 0.1 eV, so beside a steep edge they take in its tail.", "The rest of the states lies in shells that aren't named, such as most elements' outer s, or in no orbital, as between the atoms. Most metals' empty p shells aren't projected on, so their neighbours' counts and shares take in part of that weight.", "The empty d shell of Ca is projected on for the shares, and not for the counts.", "The d shell of Ca is wide enough to take in part of the neighbours' states, so its weight at the Fermi level can be too high."], "structure": {"cell": {"a": 3.192, "c": 6.914}, "sites": [["Ca", "1a", 0, 0, 0], ["Nb", "1b", 0, 0, 0.5], ["Ru", "2h", 0.5, 0.5, 0.2908]], "relaxed_in": "r²SCAN", "starting_structure": "a calculated one from the Alexandria database"}, "values": {"filled_shells": {"Nb 4d": {"electrons_per_atom": 4.0, "centre_eV": -2.97, "lower_mark_eV": -4.3, "upper_mark_eV": -0.8}, "Ru 4d": {"electrons_per_atom": 7.6, "centre_eV": -2.05, "lower_mark_eV": -3.8, "upper_mark_eV": -0.6}}, "states_at_the_fermi_level_per_eV_per_atom": 0.36, "mean_states_per_eV_per_atom_in_ranges_from_the_fermi_level": {"−1.5 to 0 eV": 1.3, "−0.3 to 0 eV": 0.52, "0 to 0.3 eV": 0.33, "0 to 1.5 eV": 0.6}, "shares_at_the_fermi_level_percent": {"Ru 4d": 48, "Nb 4d": 15, "Ca 3d": 12, "the rest": 25}, "states_at_the_fermi_level_per_eV_per_atom_of_its_element": {"Ca 3d": 0.17, "Nb 4d": 0.22, "Ru 4d": 0.35}}, "ground_state": {"method": "r²SCAN", "program": "our DFT code", "energy_above_hull_meV_per_atom": 56, "magnetic_order": "none"}, "notes_on_the_results": {"notes": ["Within 1.5 eV of the Fermi level the density of states, per eV and atom and averaged over about 0.1 eV, is highest (1.90) at −1.10 eV. It stays above half of that from −1.83 to −0.33 eV, which reaches beyond those 1.5 eV. Within 1.5 eV of the Fermi level it is lowest (0.25) at +0.50 eV."]}, "run_times": {"this_property": ["Our DFT code, r²SCAN single point with density of states, 2 runs (4 atoms, 605 k-points, 4,410-point k-mesh for the density of states): 26 s each on 4 vCPUs (AMD EPYC).", "Of these, the runs added for the analysis of the shells (methods run: r²SCAN) used 1.7 vCPU-minutes.", "Of these, the runs added for the analysis of the Fermi level (methods run: r²SCAN) used 1.7 vCPU-minutes.", "A calculation may also rest on runs that weren't added for it."]}}